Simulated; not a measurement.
{"molecule": "TaCl5", "what": "The cross section and rate for the ionisation of tantalum pentachloride by electrons, with its polarisability, in the gas", "formula": "Cl5Ta", "about": "Each species is calculated as one molecule in vacuum, in its lowest form found. Molecules are chosen to fill series, and some have never been made.", "series": ["The ions of MCl5, in the gas", "The ions of TaCl4X, in the gas", "The ions of TaX5, in the gas", "The ions of TaH₅₋ₙClₙ, in the gas", "The ions of TaMe₅₋ₙClₙ, in the gas", "The ions of TaF₅₋ₙClₙ, in the gas", "The ions of TaClₙ, in the gas", "The ions of TaCl₅₋ₙBrₙ, in the gas", "The ions of TaCl₅₋ₙIₙ, in the gas", "The ions of TaCl₅₋ₙ(NH2)ₙ, in the gas", "The ions of TaCl₅₋ₙ(NMe2)ₙ, in the gas", "The ions of TaCl₅₋ₙ(OMe)ₙ, in the gas", "The ions of TaCl₅₋ₙ(OEt)ₙ, in the gas", "The ions of TaCl₅₋ₙ(OiPr)ₙ, in the gas"], "method": {"structure": "The lowest form found of the neutral, a singlet, from starts that the learned potential OrbMol-v2 proposed. It was relaxed in ωB97X-D3(BJ), in PySCF.", "cross_section": "The binary-encounter-Bethe (BEB) model of Kim and Rudd (Phys. Rev. A 50, 3954), a formula with no fitted constant, on the binding and kinetic energies of Hartree–Fock orbitals from PySCF 2.15.1. Those are in def2-TZVP. The level with the largest share (75%) of the orbital that ωB97X-D3(BJ)'s ion lacks is moved to ωB97M-V's vertical ionisation energy, as is any that lies above that, and the others keep Hartree–Fock's energies, which are often too deep. The rates depend strongly on those levels, so they're rougher than the peak. It's the total over all the ions that a collision gives, but leaves out excitation followed by autoionisation. Orbitals of like energies are listed together. Atoms beyond Ne have that basis uncontracted, and SBKJC core potentials, after Huo and Kim (Chem. Phys. Lett. 319, 576). Ionisation from those cores is left out.", "on_G₀W₀'s_levels": "The same sum, on ωB97X-D3(BJ)'s orbitals in that basis, with their binding energies from PySCF's G₀W₀ (density-fitted, by analytic continuation), and with no level moved. Each estimates a band of the photoelectron spectrum, without spin–orbit coupling, though beyond about 20 eV a real band often breaks up into satellites. Levels that DFT puts deeper than 40 eV only keep DFT's energies, and are marked so. A level's make-up is Löwdin's, in the free atoms' orbitals.", "dipole_and_polarisability": "ωB97M-V without its VV10 term, in PySCF, with all electrons in x2c-TZVPPall and diffuse functions. The polarisability is the electronic part alone, from the dipole in small static fields."}, "checks_against_measurements": ["On 1 measured peak cross section of a transition metal's compound, BEB on Hartree–Fock's levels is off by 0.30 Å² (2.0%), but that is too few to judge. BEB on G₀W₀'s levels is off by 9.7%.", "The rates, and the cross sections away from the peak, aren't checked.", "On 23 measured first photoelectron bands of transition metals' compounds (mostly closed shells), G₀W₀ is off by a mean of 0.25 eV (2.6%) and at most 0.7 eV, which passes the limit of 5% that was set beforehand. Their deeper levels aren't checked.", "On 16 measured polarisabilities (of hydrides, halides, three metallocenes and OsO4), ωB97M-V is off by a mean of 0.31 Å³ (3.6%), which passes the limit of 6% that was set beforehand, as do its trends. It had no case like this one, so this counts as unchecked."], "vertical_ionisation_energy_eV": {"ωB97M-V": 11.37, "PBE0-D3(BJ)": 10.91, "r²SCAN-D4": 10.59, "B2GP-PLYP-D3(BJ)": 11.3, "CCSD(T)": 11.32}, "Hartree–Fock_orbitals_[binding_eV,kinetic_eV,electrons]": [[12.4, 25.7, 4, "moved to the ionisation energy"], [12.8, 24.9, 6], [13.5, 23.6, 2], [14.5, 22.6, 6], [15.4, 20.9, 4], [15.7, 26.7, 4], [16.0, 27.4, 2], [16.5, 22.9, 2], [29.7, 15.9, 4], [30.3, 16.4, 4], [31.0, 14.3, 2], [54.1, 46.6, 6], [93.2, 36.2, 2]], "BEB_cross_section_Å²": {"12 eV": 0.135, "15 eV": 1.55, "20 eV": 6.11, "30 eV": 12.2, "50 eV": 17.2, "70 eV": 18.2, "100 eV": 17.6, "200 eV": 13.8, "500 eV": 8.02, "1000 eV": 4.83}, "its_peak": {"eV": 73, "Å²": 18.2}, "BEB_rate_coefficient_for_Maxwellian_electrons_m³_per_s": {"kT = 2 eV": {"value": 2.3e-16, "with_the_methods'_highest_and_lowest_ionisation_energies": [2.3e-16, 3e-16]}, "kT = 3 eV": {"value": 2.5e-15, "with_the_methods'_highest_and_lowest_ionisation_energies": [2.5e-15, 2.9e-15]}, "kT = 5 eV": {"value": 2e-14, "with_the_methods'_highest_and_lowest_ionisation_energies": [2e-14, 2.2e-14]}, "kT = 10 eV": {"value": 1.2e-13, "with_the_methods'_highest_and_lowest_ionisation_energies": [1.2e-13, 1.2e-13]}}, "on_G₀W₀'s_levels": {"G₀W₀_levels_[binding_eV,kinetic_eV,electrons,make-up]": [[11.5, 26.1, 4, "99% Cl 3p"], [11.9, 25.2, 6, "99% Cl 3p"], [12.5, 24.0, 2, "99% Cl 3p"], [13.3, 22.9, 6, "96% Cl 3p"], [14.1, 21.5, 4, "74% Cl 3p, 25% Ta 5d"], [14.4, 27.3, 6, "71% Cl 3p, 24% Ta 5d"], [15.1, 22.9, 2, "81% Cl 3p"], [24.9, 16.0, 4, "90% Cl 3s"], [25.4, 16.4, 4, "92% Cl 3s"], [26.0, 14.3, 2, "81% Cl 3s"], [48.7, 46.5, 6, "98% Ta 5p", "DFT's"], [83.2, 36.7, 2, "98% Ta 5s", "DFT's"]], "BEB_cross_section_Å²": {"12 eV": 0.152, "15 eV": 2.57, "20 eV": 8.01, "30 eV": 14.9, "50 eV": 20.1, "70 eV": 21.0, "100 eV": 20.1, "200 eV": 15.5, "500 eV": 8.92, "1000 eV": 5.35}, "its_peak": {"eV": 69, "Å²": 21.0}, "BEB_rate_coefficient_for_Maxwellian_electrons_m³_per_s": {"kT = 2 eV": 3.4e-16, "kT = 3 eV": 3.5e-15, "kT = 5 eV": 2.6e-14, "kT = 10 eV": 1.5e-13}, "agreement": "Its first level, at 11.45 eV, is within 1% of ωB97M-V's vertical ionisation energy without its spin–orbit shift. Its peak is 15% above that on Hartree–Fock's levels, and its rate at kT = 3 eV is 40% above theirs."}, "in_ωB97M-V": {"dipole_moment_D": 0.0, "mean_polarisability_Å³": 17.2}, "atoms_in_ωB97X-D3(BJ)_Å": "Ta 0.000 0.000 0.000; Cl -1.528 -1.190 -1.179; Cl 1.695 -1.302 -0.882; Cl 0.946 1.847 -0.912; Cl -1.695 1.302 0.882; Cl 0.581 -0.653 2.092", "run_times": ["ωB97X-D3(BJ) relaxations of a neutral species, with its vibrations, and its single points in four functionals and with spin–orbit coupling, and its ions at that structure, its Hartree–Fock orbitals and its dipole in small fields, in PySCF (6 atoms): 1,146 s on 8 vCPUs (AMD EPYC).", "ωB97X-D3(BJ) single points of a neutral and its cation, with the neutral's Hartree–Fock orbitals and G0W0 levels, in PySCF (6 atoms): 119 s on 8 vCPUs (Intel Xeon)."]}